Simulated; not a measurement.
{"formula": "Mn(C3H5N2)Cl3·2H2O", "space_group": "Pca2_1", "property": "a calculation that gave no result", "of": {"calculation": "magnetocrystalline anisotropy", "settings": {"functional": "r2SCAN", "self-consistent": false}}, "method": {"name": "magnetocrystalline anisotropy, for the crystal as relaxed in r²SCAN+U+rVV10 (U = 1.7 eV on Mn)", "program": "dft"}, "notes": ["The remaining notes are on the crystal's structure and ground state.", "In our tests on oxides of divalent Mn or Ni, the gap in r²SCAN with a U was mostly too narrow, by up to 1.8 eV.", "r²SCAN+U+rVV10 can choose the wrong magnetic order, or give one to a crystal that really has none."], "structure": {"cell": {"a": 11.466, "b": 9.199, "c": 9.003}, "sites": [["N", "4a", 0.0391, 0.058, 0], ["N", "4a", 0.1176, 0.8587, 0.072], ["H", "4a", -0.017, 0.1304, 0.9508], ["H", "4a", 0.0331, 0.1485, 0.4317], ["H", "4a", 0.1264, 0.6643, 0.6477], ["H", "4a", 0.13, 0.7495, 0.0859], ["H", "4a", 0.1424, 0.3503, 0.5102], ["H", "4a", 0.1553, 0.2078, 0.1076], ["H", "4a", 0.1887, 0.6606, 0.8019], ["H", "4a", 0.2031, 0.3474, 0.354], ["H", "4a", 0.2571, 0.9491, 0.2025], ["Mn", "4a", 0.0023, 0.5176, 0.3266], ["C", "4a", 0.0312, 0.9141, 0.9917], ["C", "4a", 0.1326, 0.096, 0.0873], ["C", "4a", 0.1825, 0.9694, 0.133], ["O", "4a", 0.1119, 0.6608, 0.7548], ["O", "4a", 0.1268, 0.3528, 0.4031], ["Cl", "4a", 0.103, 0.5038, 0.0757], ["Cl", "4a", 0.1374, 0.2919, 0.7423], ["Cl", "4a", 0.1473, 0.7084, 0.4138]], "relaxed_in": "r²SCAN+U+rVV10 (U = 1.7 eV on Mn)", "starting_structure": "a measured one from the Crystallography Open Database"}, "ground_state": {"method": "r²SCAN+U+rVV10", "program": "dft", "energy_above_hull_meV_per_atom": 128, "magnetic_order": "antiferromagnetic"}, "notes_on_the_results": {"notes": ["The anisotropy is not settled, since the spins' response to spin–orbit coupling comes out unstable. An unstable response may be the method's fault, or the calculated collinear order may be no minimum."]}, "run_times": {"this_calculation": ["r²SCAN single point with force-theorem magnetic anisotropy, stopped by an error, 3 runs (80 atoms, 18 k-points, spin-polarised): 8.3 to 13 min each on 16 vCPUs (AMD EPYC), summing to 31 min."]}}